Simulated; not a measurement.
{"material": "amorphous Al₀.₅Mg₀.₅O₀.₉₁N₀.₂₃ on 4H-SiC", "family": "amorphous insulators on GaN and silicon carbide", "design": {"channel": "4H-SiC", "host": "Al", "guest": "Mg", "share": 0.5, "nitrogen": 0.2}, "what": "one periodic stack of amorphous Al₀.₅Mg₀.₅O₀.₉₁N₀.₂₃ and 4H-SiC(0001), with two interfaces", "formula": "Al29Mg29C120H24N15O62Si120", "method": "Quenched from the melt with the learned potential PET-MAD, and partly relaxed in r²SCAN with the channel's inner planes held. The barriers use this stack's line-up, HSE06 edges for the channel, and dielectric-dependent PBE0 edges for the vibrating glass. The channel is two mirrored halves, whose backs are capped with hydrogen and face each other across a gap.", "check_against_measurements": {"summary": "Barriers for holes were compared with 18 photoemission values from three groups, mostly of simple oxides on GaN. A change of insulator within one group's values was 0.63 eV off, against 1.03 eV for predicting no change, but among the metal oxides alone it was hardly better than predicting no change. Barriers for electrons failed the same check (1.6 eV off, no better than no change), and oxynitrides, the interface's own dipole and the other properties are unchecked.", "properties": {"barrier for holes": {"bar": "missed, with an error in a change of 0.63 eV, where 0.5 was allowed and predicting no change gives 1.03", "least_change_taken_as_resolved": "0.65 eV"}}, "failed": {"barrier for electrons": "an error in a change of 1.63 eV, against a bar of 0.50 and 1.60 for predicting no change"}}, "known_limit": "Against 12 measured cases on GaN and SiC, ten of this method's conduction edges were within about 0.8 eV, as often high as low. MgO's was about 3 eV too low, and that of an oxide of Al and Ti 1.5 eV too high. So a change in the barrier for electrons between insulators was no better than predicting none.", "caveats": ["By our own rule, a cell is partly crystallised if its cations' strongest Bragg peak is over half a perfect crystal's. Glassy ones have 0.15 to 0.4 of it, and some lie between.", "The hybrid's gaps of these glasses can miss those of real films by about 2 eV either way. Silica's is 9.9 eV against a measured 8.9 (Afanas'ev and Stesmans, 2000), and MgO's barriers on GaN are 2.3 eV for holes and 0.1 for electrons, against a measured 1.2 and 2.8 (Supardan and colleagues, 2019)."], "why_null": "On GaN, this method put the conduction edge about 3 eV too low for MgO, and 1.5 eV too high for an oxide of Al and Ti, so it gives no barrier for electrons for insulators like those.", "against_photoemission": "This very pair wasn't compared. In the check's Al₂O₃ on 4H-SiC, the insulator's conduction edge over the channel's valence edge is 0.82 eV below one group's measured value, and the barrier for holes is 0.71 eV above one group's measured value. In the check's Al₂Hf₂O₇ on 4H-SiC, the insulator's conduction edge over the channel's valence edge is 0.24 eV below one group's measured value, and the barrier for holes is 1.01 eV above one group's measured value. Nitrogen moves the valence edge, and this design may miss by another amount.", "quench_ps": 13.8, "partly_crystallised": false, "strongest_bragg_peak_of_the_cations": 0.288, "barriers_ev": {"electrons": null, "holes": 2.112}, "r2scan_gap_at_one_k_point_ev": 1.577, "largest_force_left_ev_angstrom": 0.057, "structure_from_learned_potential": {"lattice_angstrom": [[9.228, 5.328, 0.0], [-9.228, 5.328, 0.0], [0.0, 0.0, 45.213]], "sites_fractional": [["Si", 0.0039, 0.5091, 0.6066], ["Si", 0.1687, 0.8408, 0.609], ["Si", 0.0016, 0.0064, 0.607], ["Si", 0.1688, 0.341, 0.6049], ["Si", 0.3336, 0.6705, 0.6063], ["Si", 0.3344, 0.1681, 0.6067], ["Si", 0.4988, 0.5011, 0.6063], ["Si", 0.6681, 0.8344, 0.6069], ["Si", 0.504, 0.007, 0.6082], ["Si", 0.6678, 0.338, 0.6076], ["Si", 0.834, 0.674, 0.6081], ["Si", 0.8321, 0.1703, 0.6062], ["C", 0.169, 0.6738, 0.5931], ["C", 0.3351, 0.0025, 0.5932], ["C", 0.169, 0.1725, 0.5926], ["C", 0.3342, 0.5052, 0.5916], ["C", 0.5019, 0.8372, 0.5936], ["C", 0.4998, 0.3347, 0.5924], ["C", 0.667, 0.6691, 0.5925], ["C", 0.8328, 0.0033, 0.5929], ["C", 0.6679, 0.1708, 0.5923], ["C", 0.8357, 0.5063, 0.5934], ["C", 0.0021, 0.8384, 0.5931], ["C", 0.9996, 0.3382, 0.5929], ["Si", 0.1668, 0.6684, 0.5509], ["Si", 0.3335, 0.0002, 0.5511], ["Si", 0.1673, 0.1674, 0.5506], ["Si", 0.3337, 0.501, 0.5502], ["Si", 0.5004, 0.8341, 0.5511], ["Si", 0.4999, 0.3332, 0.5508], ["Si", 0.667, 0.6671, 0.5508], ["Si", 0.8328, 0.0001, 0.5508], ["Si", 0.6665, 0.1671, 0.5508], ["Si", 0.8337, 0.5013, 0.5512], ["Si", 0.0005, 0.8339, 0.5512], ["Si", 0.9994, 0.3341, 0.5505], ["C", 0.1667, 0.5, 0.5366], ["C", 0.3333, 0.8333, 0.5366], ["C", 0.1667, 1.0, 0.5366], ["C", 0.3333, 0.3333, 0.5366], ["C", 0.5, 0.6667, 0.5366], ["C", 0.5, 0.1667, 0.5366], ["C", 0.6667, 0.5, 0.5366], ["C", 0.8333, 0.8333, 0.5366], ["C", 0.6667, 1.0, 0.5366], ["C", 0.8333, 0.3333, 0.5366], ["C", 0.0, 0.6667, 0.5366], ["C", 0.0, 0.1667, 0.5366], ["Si", 0.1667, 0.5, 0.4947], ["Si", 0.3333, 0.8333, 0.4947], ["Si", 0.1667, 1.0, 0.4947], ["Si", 0.3333, 0.3333, 0.4947], ["Si", 0.5, 0.6667, 0.4947], ["Si", 0.5, 0.1667, 0.4947], ["Si", 0.6667, 0.5, 0.4947], ["Si", 0.8333, 0.8333, 0.4947], ["Si", 0.6667, 1.0, 0.4947], ["Si", 0.8333, 0.3333, 0.4947], ["Si", 0.0, 0.6667, 0.4947], ["Si", 0.0, 0.1667, 0.4947], ["C", 0.1667, 0.6667, 0.4808], ["C", 0.3333, 0.0, 0.4808], ["C", 0.1667, 0.1667, 0.4808], ["C", 0.3333, 0.5, 0.4808], ["C", 0.5, 0.8333, 0.4808], ["C", 0.5, 0.3333, 0.4808], ["C", 0.6667, 0.6667, 0.4808], ["C", 0.8333, 0.0, 0.4808], ["C", 0.6667, 0.1667, 0.4808], ["C", 0.8333, 0.5, 0.4808], ["C", 0.0, 0.8333, 0.4808], ["C", 0.0, 0.3333, 0.4808], ["Si", 0.1667, 0.6667, 0.439], ["Si", 0.3333, 0.0, 0.439], ["Si", 0.1667, 0.1667, 0.439], ["Si", 0.3333, 0.5, 0.439], ["Si", 0.5, 0.8333, 0.439], ["Si", 0.5, 0.3333, 0.439], ["Si", 0.6667, 0.6667, 0.439], ["Si", 0.8333, 0.0, 0.439], ["Si", 0.6667, 0.1667, 0.439], ["Si", 0.8333, 0.5, 0.439], ["Si", 0.0, 0.8333, 0.439], ["Si", 0.0, 0.3333, 0.439], ["C", 1.0, 0.5, 0.4252], ["C", 0.1667, 0.8333, 0.4252], ["C", 0.0, 0.0, 0.4252], ["C", 0.1667, 0.3333, 0.4252], ["C", 0.3333, 0.6667, 0.4252], ["C", 0.3333, 0.1667, 0.4252], ["C", 0.5, 0.5, 0.4252], ["C", 0.6667, 0.8333, 0.4252], ["C", 0.5, 1.0, 0.4252], ["C", 0.6667, 0.3333, 0.4252], ["C", 0.8333, 0.6667, 0.4252], ["C", 0.8333, 0.1667, 0.4252], ["Si", 1.0, 0.5, 0.3834], ["Si", 0.1667, 0.8333, 0.3834], ["Si", 0.0, 0.0, 0.3834], ["Si", 0.1667, 0.3333, 0.3834], ["Si", 0.3333, 0.6667, 0.3834], ["Si", 0.3333, 0.1667, 0.3834], ["Si", 0.5, 0.5, 0.3834], ["Si", 0.6667, 0.8333, 0.3834], ["Si", 0.5, 1.0, 0.3834], ["Si", 0.6667, 0.3333, 0.3834], ["Si", 0.8333, 0.6667, 0.3834], ["Si", 0.8333, 0.1667, 0.3834], ["C", 0.1667, 0.6667, 0.3694], ["C", 0.3333, 0.0, 0.3694], ["C", 0.1667, 0.1667, 0.3694], ["C", 0.3333, 0.5, 0.3694], ["C", 0.5, 0.8333, 0.3694], ["C", 0.5, 0.3333, 0.3694], ["C", 0.6667, 0.6667, 0.3694], ["C", 0.8333, 0.0, 0.3694], ["C", 0.6667, 0.1667, 0.3694], ["C", 0.8333, 0.5, 0.3694], ["C", 0.0, 0.8333, 0.3694], ["C", 0.0, 0.3333, 0.3694], ["H", 0.1667, 0.6667, 0.3457], ["H", 0.3333, 0.0, 0.3457], ["H", 0.1667, 0.1667, 0.3457], ["H", 0.3333, 0.5, 0.3457], ["H", 0.5, 0.8333, 0.3457], ["H", 0.5, 0.3333, 0.3457], ["H", 0.6667, 0.6667, 0.3457], ["H", 0.8333, 0.0, 0.3457], ["H", 0.6667, 0.1667, 0.3457], ["H", 0.8333, 0.5, 0.3457], ["H", 0.0, 0.8333, 0.3457], ["H", 0.0, 0.3333, 0.3457], ["Si", 0.0025, 0.5013, 0.0008], ["Si", 0.172, 0.8333, 0.0002], ["Si", 0.0011, 0.0071, 0.9995], ["Si", 0.1706, 0.3332, 0.9978], ["Si", 0.3332, 0.666, 0.0006], ["Si", 0.3345, 0.1648, 0.999], ["Si", 0.5028, 0.4983, 0.0014], ["Si", 0.6676, 0.8368, 0.0021], ["Si", 0.4982, 0.9988, 0.9998], ["Si", 0.666, 0.3352, 0.001], ["Si", 0.8306, 0.6643, 0.9994], ["Si", 0.8346, 0.1684, 0.0015], ["C", 0.168, 0.6664, 0.0146], ["C", 0.335, 0.0001, 0.014], ["C", 0.168, 0.1673, 0.0135], ["C", 0.3352, 0.4993, 0.0135], ["C", 0.4995, 0.8336, 0.0146], ["C", 0.5001, 0.3323, 0.0146], ["C", 0.6679, 0.6684, 0.014], ["C", 0.8346, 0.0024, 0.0145], ["C", 0.6665, 0.1672, 0.0135], ["C", 0.8344, 0.5016, 0.0141], ["C", 0.9997, 0.8348, 0.0116], ["C", 0.0024, 0.3332, 0.0136], ["Si", 0.167, 0.6667, 0.056], ["Si", 0.3338, 0.0001, 0.0557], ["Si", 0.1669, 0.167, 0.0553], ["Si", 0.3332, 0.4993, 0.0555], ["Si", 0.4994, 0.8333, 0.0561], ["Si", 0.4996, 0.3328, 0.056], ["Si", 0.6669, 0.6668, 0.056], ["Si", 0.8341, 0.0008, 0.0562], ["Si", 0.6664, 0.1668, 0.0558], ["Si", 0.8336, 0.5006, 0.0559], ["Si", 1.0, 0.8338, 0.055], ["Si", 0.0008, 0.3332, 0.0556], ["C", 0.1667, 0.5, 0.0695], ["C", 0.3333, 0.8333, 0.0695], ["C", 0.1667, 1.0, 0.0695], ["C", 0.3333, 0.3333, 0.0695], ["C", 0.5, 0.6667, 0.0695], ["C", 0.5, 0.1667, 0.0695], ["C", 0.6667, 0.5, 0.0695], ["C", 0.8333, 0.8333, 0.0695], ["C", 0.6667, 1.0, 0.0695], ["C", 0.8333, 0.3333, 0.0695], ["C", 0.0, 0.6667, 0.0695], ["C", 0.0, 0.1667, 0.0695], ["Si", 0.1667, 0.5, 0.1114], ["Si", 0.3333, 0.8333, 0.1114], ["Si", 0.1667, 1.0, 0.1114], ["Si", 0.3333, 0.3333, 0.1114], ["Si", 0.5, 0.6667, 0.1114], ["Si", 0.5, 0.1667, 0.1114], ["Si", 0.6667, 0.5, 0.1114], ["Si", 0.8333, 0.8333, 0.1114], ["Si", 0.6667, 1.0, 0.1114], ["Si", 0.8333, 0.3333, 0.1114], ["Si", 0.0, 0.6667, 0.1114], ["Si", 0.0, 0.1667, 0.1114], ["C", 0.1667, 0.6667, 0.1253], ["C", 0.3333, 0.0, 0.1253], ["C", 0.1667, 0.1667, 0.1253], ["C", 0.3333, 0.5, 0.1253], ["C", 0.5, 0.8333, 0.1253], ["C", 0.5, 0.3333, 0.1253], ["C", 0.6667, 0.6667, 0.1253], ["C", 0.8333, 0.0, 0.1253], ["C", 0.6667, 0.1667, 0.1253], ["C", 0.8333, 0.5, 0.1253], ["C", 0.0, 0.8333, 0.1253], ["C", 0.0, 0.3333, 0.1253], ["Si", 0.1667, 0.6667, 0.1671], ["Si", 0.3333, 0.0, 0.1671], ["Si", 0.1667, 0.1667, 0.1671], ["Si", 0.3333, 0.5, 0.1671], ["Si", 0.5, 0.8333, 0.1671], ["Si", 0.5, 0.3333, 0.1671], ["Si", 0.6667, 0.6667, 0.1671], ["Si", 0.8333, 0.0, 0.1671], ["Si", 0.6667, 0.1667, 0.1671], ["Si", 0.8333, 0.5, 0.1671], ["Si", 0.0, 0.8333, 0.1671], ["Si", 0.0, 0.3333, 0.1671], ["C", 1.0, 0.5, 0.1809], ["C", 0.1667, 0.8333, 0.1809], ["C", 0.0, 0.0, 0.1809], ["C", 0.1667, 0.3333, 0.1809], ["C", 0.3333, 0.6667, 0.1809], ["C", 0.3333, 0.1667, 0.1809], ["C", 0.5, 0.5, 0.1809], ["C", 0.6667, 0.8333, 0.1809], ["C", 0.5, 1.0, 0.1809], ["C", 0.6667, 0.3333, 0.1809], ["C", 0.8333, 0.6667, 0.1809], ["C", 0.8333, 0.1667, 0.1809], ["Si", 1.0, 0.5, 0.2228], ["Si", 0.1667, 0.8333, 0.2228], ["Si", 0.0, 0.0, 0.2228], ["Si", 0.1667, 0.3333, 0.2228], ["Si", 0.3333, 0.6667, 0.2228], ["Si", 0.3333, 0.1667, 0.2228], ["Si", 0.5, 0.5, 0.2228], ["Si", 0.6667, 0.8333, 0.2228], ["Si", 0.5, 1.0, 0.2228], ["Si", 0.6667, 0.3333, 0.2228], ["Si", 0.8333, 0.6667, 0.2228], ["Si", 0.8333, 0.1667, 0.2228], ["C", 0.1667, 0.6667, 0.2367], ["C", 0.3333, 0.0, 0.2367], ["C", 0.1667, 0.1667, 0.2367], ["C", 0.3333, 0.5, 0.2367], ["C", 0.5, 0.8333, 0.2367], ["C", 0.5, 0.3333, 0.2367], ["C", 0.6667, 0.6667, 0.2367], ["C", 0.8333, 0.0, 0.2367], ["C", 0.6667, 0.1667, 0.2367], ["C", 0.8333, 0.5, 0.2367], ["C", 0.0, 0.8333, 0.2367], ["C", 0.0, 0.3333, 0.2367], ["H", 0.1667, 0.6667, 0.2604], ["H", 0.3333, 0.0, 0.2604], ["H", 0.1667, 0.1667, 0.2604], ["H", 0.3333, 0.5, 0.2604], ["H", 0.5, 0.8333, 0.2604], ["H", 0.5, 0.3333, 0.2604], ["H", 0.6667, 0.6667, 0.2604], ["H", 0.8333, 0.0, 0.2604], ["H", 0.6667, 0.1667, 0.2604], ["H", 0.8333, 0.5, 0.2604], ["H", 0.0, 0.8333, 0.2604], ["H", 0.0, 0.3333, 0.2604], ["Al", 0.0274, 0.1791, 0.9388], ["Mg", 0.7598, 0.8333, 0.7728], ["O", 0.174, 0.0328, 0.7977], ["Mg", 0.5028, 0.8379, 0.6676], ["Mg", 0.8941, 0.713, 0.7188], ["Mg", 0.3497, 0.3192, 0.941], ["Al", 0.2465, 0.6893, 0.8051], ["Al", 0.6851, 0.4913, 0.9401], ["O", 0.2787, 0.3308, 0.7955], ["Al", 0.6622, 0.999, 0.9482], ["Al", 0.5102, 0.9644, 0.7899], ["O", 0.6703, 0.0019, 0.9109], ["Al", 0.7888, 0.0302, 0.8215], ["Al", 0.6501, 0.647, 0.6628], ["Mg", 0.0023, 0.3498, 0.6666], ["O", 0.6424, 0.6364, 0.7942], ["O", 0.3466, 0.8869, 0.8116], ["O", 0.8182, 0.3227, 0.69], ["O", 0.6691, 0.8276, 0.6446], ["O", 0.5223, 0.437, 0.9116], ["O", 0.4972, 0.6605, 0.6862], ["Mg", 0.3257, 0.3327, 0.838], ["Mg", 0.0689, 0.8289, 0.7829], ["Al", 0.1617, 0.678, 0.6708], ["Al", 0.998, 0.852, 0.6607], ["O", 0.0108, 0.6504, 0.6953], ["O", 0.606, 0.7526, 0.7413], ["O", 0.3037, 0.3438, 0.6888], ["Al", 0.6004, 0.0359, 0.8778], ["O", 0.1288, 0.1387, 0.909], ["Mg", 0.5606, 0.728, 0.8226], ["O", 0.1582, 0.1607, 0.7422], ["Mg", 0.7498, 0.4148, 0.7206], ["N", 0.2833, 0.4502, 0.8747], ["Mg", 0.2832, 0.8453, 0.9265], ["N", 0.1686, 0.8457, 0.6485], ["O", 0.8211, 0.6582, 0.9619], ["O", 0.0721, 0.3997, 0.7477], ["Al", 0.1932, 0.5643, 0.8737], ["O", 0.3414, 0.1669, 0.9638], ["Al", 0.1835, 0.377, 0.7159], ["O", 0.6827, 0.0036, 0.6952], ["O", 0.5886, 0.1347, 0.8065], ["O", 0.9577, 0.9041, 0.6977], ["O", 0.8301, 0.0272, 0.7443], ["Al", 0.2654, 0.1812, 0.7743], ["Al", 0.0415, 0.541, 0.76], ["O", 0.2255, 0.6969, 0.8469], ["O", 0.8891, 0.9366, 0.8208], ["Mg", 0.1665, 0.1876, 0.6622], ["O", 0.6649, 0.8485, 0.9653], ["Al", 0.1175, 0.2675, 0.8831], ["N", 0.8314, 0.6855, 0.6467], ["Mg", 0.0078, 0.8412, 0.9495], ["O", 0.9416, 0.8511, 0.7544], ["Al", 0.9836, 0.0123, 0.7302], ["O", 0.0961, 0.8422, 0.9118], ["O", 0.19, 0.5131, 0.6897], ["Mg", 0.6997, 0.8481, 0.8875], ["O", 0.7066, 0.2417, 0.7443], ["O", 0.4965, 0.3148, 0.8472], ["Mg", 0.366, 0.2627, 0.72], ["O", 0.774, 0.4064, 0.8147], ["O", 0.0194, 0.214, 0.6987], ["Mg", 0.507, 0.6691, 0.9485], ["O", 0.5202, 0.5021, 0.9645], ["O", 0.0037, 0.4956, 0.9649], ["O", 0.3283, 0.1582, 0.644], ["N", 0.1733, 0.3318, 0.9598], ["Al", 0.2898, 0.8888, 0.8496], ["O", 0.6765, 0.9582, 0.8538], ["N", 0.6764, 0.5532, 0.7036], ["O", 0.3242, 0.8276, 0.6899], ["Al", 0.0761, 0.9651, 0.8894], ["Mg", 0.8493, 0.2032, 0.7198], ["O", 0.6148, 0.6547, 0.8584], ["Mg", 0.8242, 0.7488, 0.8437], ["O", 0.9929, 0.4842, 0.8637], ["Al", 0.9552, 0.5347, 0.8274], ["O", 0.4258, 0.2065, 0.758], ["Al", 0.6194, 0.2634, 0.8332], ["N", 0.684, 0.2267, 0.8688], ["Al", 0.5156, 0.1301, 0.7356], ["Al", 0.3552, 0.999, 0.6676], ["O", 0.4077, 0.947, 0.8805], ["Al", 0.3361, 0.5099, 0.6639], ["Mg", 0.7691, 0.2602, 0.7849], ["O", 0.3763, 0.4651, 0.7374], ["Mg", 0.4359, 0.5301, 0.7777], ["Mg", 0.8358, 0.0075, 0.6665], ["N", 0.4555, 0.1514, 0.6981], ["O", 0.5075, 0.9931, 0.9633], ["Mg", 0.8437, 0.5133, 0.6645], ["O", 0.825, 0.1576, 0.9633], ["N", 0.5135, 0.0161, 0.6464], ["N", 0.9814, 0.2861, 0.9081], ["N", 0.8014, 0.458, 0.9114], ["Al", 0.8598, 0.3389, 0.8863], ["O", 0.6437, 0.9106, 0.7976], ["O", 0.1178, 0.1787, 0.8497], ["Mg", 0.9955, 0.6345, 0.9005], ["O", 0.1812, 0.7234, 0.766], ["Mg", 0.4956, 0.3281, 0.6646], ["O", 0.8915, 0.8693, 0.8818], ["O", 0.3749, 0.6373, 0.8026], ["O", 0.0182, 0.5212, 0.6439], ["O", 0.8779, 0.5389, 0.755], ["Mg", 0.3099, 0.8082, 0.7314], ["Al", 0.6405, 0.9274, 0.7313], ["N", 0.0028, 0.0123, 0.6444], ["N", 0.9558, 0.7006, 0.8193], ["Mg", 0.1637, 0.5062, 0.9413], ["Mg", 0.8412, 0.3432, 0.9444], ["O", 0.3344, 0.6623, 0.9643], ["O", 0.9911, 0.0136, 0.9622], ["O", 0.6753, 0.3497, 0.9646], ["O", 0.175, 0.8316, 0.9646], ["N", 0.4904, 0.5004, 0.6438], ["O", 0.1838, 0.6378, 0.9083], ["O", 0.1684, 0.9603, 0.8562], ["O", 0.8299, 0.1735, 0.6439], ["O", 0.5255, 0.7013, 0.9085], ["Mg", 0.7794, 0.5693, 0.79], ["Al", 0.5408, 0.5977, 0.7183], ["Mg", 0.6048, 0.3513, 0.8855], ["Mg", 0.0876, 0.33, 0.7897], ["N", 0.496, 0.9556, 0.7496], ["Al", 0.4815, 0.5539, 0.8861], ["Al", 0.0773, 0.0197, 0.8295], ["O", 0.8945, 0.2019, 0.8061], ["O", 0.3266, 0.6636, 0.6434], ["Al", 0.6752, 0.1866, 0.6633], ["N", 0.6703, 0.3377, 0.6449], ["O", 0.0699, 0.511, 0.8008], ["O", 0.1716, 0.3558, 0.6418]]}, "structure_after_r2scan": {"lattice_angstrom": [[9.228, 5.328, 0.0], [-9.228, 5.328, 0.0], [0.0, 0.0, 45.213]], "sites_fractional": [["Si", 0.0023, 0.5058, 0.606], ["Si", 0.1673, 0.8379, 0.6084], ["Si", 0.9999, 0.0031, 0.6068], ["Si", 0.1676, 0.3384, 0.6045], ["Si", 0.332, 0.6675, 0.6058], ["Si", 0.3331, 0.1659, 0.6063], ["Si", 0.4969, 0.4981, 0.6057], ["Si", 0.6661, 0.8313, 0.6064], ["Si", 0.5025, 0.004, 0.6077], ["Si", 0.666, 0.3357, 0.607], ["Si", 0.8323, 0.6708, 0.6075], ["Si", 0.8309, 0.1676, 0.6054], ["C", 0.1677, 0.6712, 0.5928], ["C", 0.3339, 0.0004, 0.593], ["C", 0.1675, 0.1699, 0.5925], ["C", 0.3327, 0.5029, 0.5913], ["C", 0.5003, 0.8347, 0.5933], ["C", 0.4984, 0.3325, 0.592], ["C", 0.6656, 0.6666, 0.5921], ["C", 0.8315, 0.0007, 0.5927], ["C", 0.6667, 0.1686, 0.592], ["C", 0.8345, 0.504, 0.593], ["C", 0.0008, 0.8358, 0.5929], ["C", 0.9986, 0.3357, 0.5925], ["Si", 0.1667, 0.668, 0.5508], ["Si", 0.3333, 0.9998, 0.551], ["Si", 0.1671, 0.167, 0.5506], ["Si", 0.3335, 0.5006, 0.5501], ["Si", 0.5001, 0.8336, 0.551], ["Si", 0.4996, 0.3327, 0.5506], ["Si", 0.6668, 0.6666, 0.5506], ["Si", 0.8326, 0.9996, 0.5507], ["Si", 0.6662, 0.1667, 0.5506], ["Si", 0.8335, 0.5009, 0.551], ["Si", 0.0003, 0.8334, 0.5511], ["Si", 0.9992, 0.3337, 0.5504], ["C", 0.1667, 0.5, 0.5366], ["C", 0.3333, 0.8333, 0.5366], ["C", 0.1667, 1.0, 0.5366], ["C", 0.3333, 0.3333, 0.5366], ["C", 0.5, 0.6667, 0.5366], ["C", 0.5, 0.1667, 0.5366], ["C", 0.6667, 0.5, 0.5366], ["C", 0.8333, 0.8333, 0.5366], ["C", 0.6667, 1.0, 0.5366], ["C", 0.8333, 0.3333, 0.5366], ["C", 0.0, 0.6667, 0.5366], ["C", 0.0, 0.1667, 0.5366], ["Si", 0.1667, 0.5, 0.4947], ["Si", 0.3333, 0.8333, 0.4947], ["Si", 0.1667, 1.0, 0.4947], ["Si", 0.3333, 0.3333, 0.4947], ["Si", 0.5, 0.6667, 0.4947], ["Si", 0.5, 0.1667, 0.4947], ["Si", 0.6667, 0.5, 0.4947], ["Si", 0.8333, 0.8333, 0.4947], ["Si", 0.6667, 1.0, 0.4947], ["Si", 0.8333, 0.3333, 0.4947], ["Si", 0.0, 0.6667, 0.4947], ["Si", 0.0, 0.1667, 0.4947], ["C", 0.1667, 0.6667, 0.4808], ["C", 0.3333, 0.0, 0.4808], ["C", 0.1667, 0.1667, 0.4808], ["C", 0.3333, 0.5, 0.4808], ["C", 0.5, 0.8333, 0.4808], ["C", 0.5, 0.3333, 0.4808], ["C", 0.6667, 0.6667, 0.4808], ["C", 0.8333, 0.0, 0.4808], ["C", 0.6667, 0.1667, 0.4808], ["C", 0.8333, 0.5, 0.4808], ["C", 0.0, 0.8333, 0.4808], ["C", 0.0, 0.3333, 0.4808], ["Si", 0.1667, 0.6667, 0.439], ["Si", 0.3333, 0.0, 0.439], ["Si", 0.1667, 0.1667, 0.439], ["Si", 0.3333, 0.5, 0.439], ["Si", 0.5, 0.8333, 0.439], ["Si", 0.5, 0.3333, 0.439], ["Si", 0.6667, 0.6667, 0.439], ["Si", 0.8333, 0.0, 0.439], ["Si", 0.6667, 0.1667, 0.439], ["Si", 0.8333, 0.5, 0.439], ["Si", 0.0, 0.8333, 0.439], ["Si", 0.0, 0.3333, 0.439], ["C", 1.0, 0.5, 0.4252], ["C", 0.1667, 0.8333, 0.4252], ["C", 0.0, 0.0, 0.4252], ["C", 0.1667, 0.3333, 0.4252], ["C", 0.3333, 0.6667, 0.4252], ["C", 0.3333, 0.1667, 0.4252], ["C", 0.5, 0.5, 0.4252], ["C", 0.6667, 0.8333, 0.4252], ["C", 0.5, 1.0, 0.4252], ["C", 0.6667, 0.3333, 0.4252], ["C", 0.8333, 0.6667, 0.4252], ["C", 0.8333, 0.1667, 0.4252], ["Si", 1.0, 0.5, 0.3834], ["Si", 0.1667, 0.8333, 0.3834], ["Si", 0.0, 0.0, 0.3834], ["Si", 0.1667, 0.3333, 0.3834], ["Si", 0.3333, 0.6667, 0.3834], ["Si", 0.3333, 0.1667, 0.3834], ["Si", 0.5, 0.5, 0.3834], ["Si", 0.6667, 0.8333, 0.3834], ["Si", 0.5, 1.0, 0.3834], ["Si", 0.6667, 0.3333, 0.3834], ["Si", 0.8333, 0.6667, 0.3834], ["Si", 0.8333, 0.1667, 0.3834], ["C", 0.1667, 0.6667, 0.3694], ["C", 0.3333, 0.0, 0.3694], ["C", 0.1667, 0.1667, 0.3694], ["C", 0.3333, 0.5, 0.3694], ["C", 0.5, 0.8333, 0.3694], ["C", 0.5, 0.3333, 0.3694], ["C", 0.6667, 0.6667, 0.3694], ["C", 0.8333, 0.0, 0.3694], ["C", 0.6667, 0.1667, 0.3694], ["C", 0.8333, 0.5, 0.3694], ["C", 0.0, 0.8333, 0.3694], ["C", 0.0, 0.3333, 0.3694], ["H", 0.1667, 0.6667, 0.3457], ["H", 0.3333, 0.0, 0.3457], ["H", 0.1667, 0.1667, 0.3457], ["H", 0.3333, 0.5, 0.3457], ["H", 0.5, 0.8333, 0.3457], ["H", 0.5, 0.3333, 0.3457], ["H", 0.6667, 0.6667, 0.3457], ["H", 0.8333, 0.0, 0.3457], ["H", 0.6667, 0.1667, 0.3457], ["H", 0.8333, 0.5, 0.3457], ["H", 0.0, 0.8333, 0.3457], ["H", 0.0, 0.3333, 0.3457], ["Si", 0.0008, 0.4984, 0.0003], ["Si", 0.1718, 0.8309, 0.9996], ["Si", 0.9995, 0.0036, 0.9992], ["Si", 0.1686, 0.3295, 0.9973], ["Si", 0.3321, 0.6641, 0.0001], ["Si", 0.3333, 0.1615, 0.9987], ["Si", 0.5017, 0.4955, 0.001], ["Si", 0.6667, 0.8337, 0.0017], ["Si", 0.4978, 0.9969, 0.9996], ["Si", 0.6643, 0.3317, 0.0009], ["Si", 0.8286, 0.6602, 0.9988], ["Si", 0.8327, 0.165, 0.0013], ["C", 0.1667, 0.6639, 0.0142], ["C", 0.3341, 0.9976, 0.0139], ["C", 0.1669, 0.1644, 0.0132], ["C", 0.3339, 0.497, 0.013], ["C", 0.4987, 0.8312, 0.0143], ["C", 0.4988, 0.3298, 0.0144], ["C", 0.667, 0.6658, 0.0136], ["C", 0.8335, 0.9996, 0.0143], ["C", 0.6657, 0.165, 0.0136], ["C", 0.8332, 0.4987, 0.0138], ["C", 0.9987, 0.8317, 0.011], ["C", 0.0011, 0.3307, 0.0132], ["Si", 0.1669, 0.6662, 0.0557], ["Si", 0.3336, 0.9996, 0.0555], ["Si", 0.1667, 0.1665, 0.0551], ["Si", 0.3329, 0.4989, 0.0553], ["Si", 0.4991, 0.8328, 0.0559], ["Si", 0.4993, 0.3324, 0.0558], ["Si", 0.6667, 0.6664, 0.0558], ["Si", 0.8338, 0.0003, 0.0561], ["Si", 0.6662, 0.1664, 0.0557], ["Si", 0.8334, 0.5001, 0.0557], ["Si", 0.9997, 0.8331, 0.0548], ["Si", 0.0005, 0.3327, 0.0554], ["C", 0.1667, 0.5, 0.0695], ["C", 0.3333, 0.8333, 0.0695], ["C", 0.1667, 1.0, 0.0695], ["C", 0.3333, 0.3333, 0.0695], ["C", 0.5, 0.6667, 0.0695], ["C", 0.5, 0.1667, 0.0695], ["C", 0.6667, 0.5, 0.0695], ["C", 0.8333, 0.8333, 0.0695], ["C", 0.6667, 1.0, 0.0695], ["C", 0.8333, 0.3333, 0.0695], ["C", 0.0, 0.6667, 0.0695], ["C", 0.0, 0.1667, 0.0695], ["Si", 0.1667, 0.5, 0.1114], ["Si", 0.3333, 0.8333, 0.1114], ["Si", 0.1667, 1.0, 0.1114], ["Si", 0.3333, 0.3333, 0.1114], ["Si", 0.5, 0.6667, 0.1114], ["Si", 0.5, 0.1667, 0.1114], ["Si", 0.6667, 0.5, 0.1114], ["Si", 0.8333, 0.8333, 0.1114], ["Si", 0.6667, 1.0, 0.1114], ["Si", 0.8333, 0.3333, 0.1114], ["Si", 0.0, 0.6667, 0.1114], ["Si", 0.0, 0.1667, 0.1114], ["C", 0.1667, 0.6667, 0.1253], ["C", 0.3333, 0.0, 0.1253], ["C", 0.1667, 0.1667, 0.1253], ["C", 0.3333, 0.5, 0.1253], ["C", 0.5, 0.8333, 0.1253], ["C", 0.5, 0.3333, 0.1253], ["C", 0.6667, 0.6667, 0.1253], ["C", 0.8333, 0.0, 0.1253], ["C", 0.6667, 0.1667, 0.1253], ["C", 0.8333, 0.5, 0.1253], ["C", 0.0, 0.8333, 0.1253], ["C", 0.0, 0.3333, 0.1253], ["Si", 0.1667, 0.6667, 0.1671], ["Si", 0.3333, 0.0, 0.1671], ["Si", 0.1667, 0.1667, 0.1671], ["Si", 0.3333, 0.5, 0.1671], ["Si", 0.5, 0.8333, 0.1671], ["Si", 0.5, 0.3333, 0.1671], ["Si", 0.6667, 0.6667, 0.1671], ["Si", 0.8333, 0.0, 0.1671], ["Si", 0.6667, 0.1667, 0.1671], ["Si", 0.8333, 0.5, 0.1671], ["Si", 0.0, 0.8333, 0.1671], ["Si", 0.0, 0.3333, 0.1671], ["C", 1.0, 0.5, 0.1809], ["C", 0.1667, 0.8333, 0.1809], ["C", 0.0, 0.0, 0.1809], ["C", 0.1667, 0.3333, 0.1809], ["C", 0.3333, 0.6667, 0.1809], ["C", 0.3333, 0.1667, 0.1809], ["C", 0.5, 0.5, 0.1809], ["C", 0.6667, 0.8333, 0.1809], ["C", 0.5, 1.0, 0.1809], ["C", 0.6667, 0.3333, 0.1809], ["C", 0.8333, 0.6667, 0.1809], ["C", 0.8333, 0.1667, 0.1809], ["Si", 1.0, 0.5, 0.2228], ["Si", 0.1667, 0.8333, 0.2228], ["Si", 0.0, 0.0, 0.2228], ["Si", 0.1667, 0.3333, 0.2228], ["Si", 0.3333, 0.6667, 0.2228], ["Si", 0.3333, 0.1667, 0.2228], ["Si", 0.5, 0.5, 0.2228], ["Si", 0.6667, 0.8333, 0.2228], ["Si", 0.5, 1.0, 0.2228], ["Si", 0.6667, 0.3333, 0.2228], ["Si", 0.8333, 0.6667, 0.2228], ["Si", 0.8333, 0.1667, 0.2228], ["C", 0.1667, 0.6667, 0.2367], ["C", 0.3333, 0.0, 0.2367], ["C", 0.1667, 0.1667, 0.2367], ["C", 0.3333, 0.5, 0.2367], ["C", 0.5, 0.8333, 0.2367], ["C", 0.5, 0.3333, 0.2367], ["C", 0.6667, 0.6667, 0.2367], ["C", 0.8333, 0.0, 0.2367], ["C", 0.6667, 0.1667, 0.2367], ["C", 0.8333, 0.5, 0.2367], ["C", 0.0, 0.8333, 0.2367], ["C", 0.0, 0.3333, 0.2367], ["H", 0.1667, 0.6667, 0.2604], ["H", 0.3333, 0.0, 0.2604], ["H", 0.1667, 0.1667, 0.2604], ["H", 0.3333, 0.5, 0.2604], ["H", 0.5, 0.8333, 0.2604], ["H", 0.5, 0.3333, 0.2604], ["H", 0.6667, 0.6667, 0.2604], ["H", 0.8333, 0.0, 0.2604], ["H", 0.6667, 0.1667, 0.2604], ["H", 0.8333, 0.5, 0.2604], ["H", 0.0, 0.8333, 0.2604], ["H", 0.0, 0.3333, 0.2604], ["Al", 0.0239, 0.1697, 0.9384], ["Mg", 0.7489, 0.81, 0.7732], ["O", 0.1601, 0.0088, 0.7974], ["Mg", 0.5021, 0.8329, 0.6675], ["Mg", 0.887, 0.6922, 0.7184], ["Mg", 0.3493, 0.3164, 0.9418], ["Al", 0.2336, 0.6652, 0.8049], ["Al", 0.6808, 0.481, 0.94], ["O", 0.2672, 0.3072, 0.7948], ["Al", 0.6603, 0.9935, 0.9482], ["Al", 0.4966, 0.9405, 0.7895], ["O", 0.6596, 0.9841, 0.9108], ["Al", 0.7759, 0.0072, 0.8212], ["Al", 0.6469, 0.6411, 0.662], ["Mg", 0.9994, 0.3452, 0.6659], ["O", 0.6291, 0.6111, 0.7935], ["O", 0.3317, 0.8631, 0.8109], ["O", 0.811, 0.3095, 0.6892], ["O", 0.6658, 0.8222, 0.6439], ["O", 0.516, 0.4226, 0.9112], ["O", 0.4956, 0.6527, 0.6859], ["Mg", 0.3144, 0.3122, 0.8377], ["Mg", 0.0589, 0.8046, 0.7832], ["Al", 0.1598, 0.6725, 0.6698], ["Al", 0.9957, 0.8456, 0.6605], ["O", 0.0086, 0.6392, 0.6946], ["O", 0.602, 0.7363, 0.7409], ["O", 0.3018, 0.3362, 0.6883], ["Al", 0.5891, 0.0167, 0.8778], ["O", 0.1162, 0.1186, 0.9081], ["Mg", 0.5468, 0.7023, 0.8218], ["O", 0.1486, 0.1321, 0.742], ["Mg", 0.7347, 0.392, 0.7197], ["N", 0.2725, 0.4302, 0.874], ["Mg", 0.2738, 0.829, 0.9253], ["N", 0.1664, 0.8404, 0.6478], ["O", 0.8178, 0.6508, 0.9611], ["O", 0.0657, 0.3826, 0.7468], ["Al", 0.1816, 0.5433, 0.8736], ["O", 0.34, 0.1621, 0.9635], ["Al", 0.1791, 0.3708, 0.7145], ["O", 0.6801, 0.9877, 0.6954], ["O", 0.5759, 0.1103, 0.8064], ["O", 0.9558, 0.8882, 0.6981], ["O", 0.8266, 0.0092, 0.744], ["Al", 0.2553, 0.157, 0.7743], ["Al", 0.0303, 0.5192, 0.7596], ["O", 0.2147, 0.6748, 0.8466], ["O", 0.8758, 0.9124, 0.8201], ["Mg", 0.1621, 0.1821, 0.6619], ["O", 0.664, 0.8435, 0.9649], ["Al", 0.1061, 0.2473, 0.8824], ["N", 0.8288, 0.6805, 0.6461], ["Mg", 0.006, 0.8349, 0.9498], ["O", 0.9292, 0.8236, 0.7548], ["Al", 0.9747, 0.9838, 0.7317], ["O", 0.0862, 0.8256, 0.9116], ["O", 0.1905, 0.5097, 0.6892], ["Mg", 0.6894, 0.8295, 0.887], ["O", 0.6967, 0.2201, 0.7435], ["O", 0.4852, 0.294, 0.8467], ["Mg", 0.3518, 0.2426, 0.7198], ["O", 0.7614, 0.3816, 0.814], ["O", 0.0183, 0.2124, 0.6966], ["Mg", 0.5057, 0.6655, 0.9483], ["O", 0.518, 0.4976, 0.964], ["O", 0.0007, 0.491, 0.9643], ["O", 0.3265, 0.1557, 0.6434], ["N", 0.1701, 0.3251, 0.959], ["Al", 0.2768, 0.8663, 0.8492], ["O", 0.6657, 0.9396, 0.8537], ["N", 0.67, 0.5377, 0.7022], ["O", 0.3212, 0.8198, 0.6893], ["Al", 0.0644, 0.946, 0.889], ["Mg", 0.8438, 0.1861, 0.7186], ["O", 0.6023, 0.6334, 0.8577], ["Mg", 0.8126, 0.7246, 0.8435], ["O", 0.9823, 0.4588, 0.863], ["Al", 0.9418, 0.5091, 0.8272], ["O", 0.4166, 0.1874, 0.7579], ["Al", 0.607, 0.2402, 0.833], ["N", 0.6736, 0.2074, 0.8686], ["Al", 0.5048, 0.1096, 0.7351], ["Al", 0.353, 0.9924, 0.6674], ["O", 0.3957, 0.9269, 0.88], ["Al", 0.3345, 0.5051, 0.6633], ["Mg", 0.7548, 0.2344, 0.7845], ["O", 0.3671, 0.4514, 0.7367], ["Mg", 0.4232, 0.5048, 0.7774], ["Mg", 0.8316, 0.002, 0.6656], ["N", 0.4477, 0.1401, 0.6979], ["O", 0.5091, 0.9923, 0.9632], ["Mg", 0.8402, 0.508, 0.6644], ["O", 0.8219, 0.1519, 0.9632], ["N", 0.5123, 0.012, 0.6458], ["N", 0.9714, 0.2665, 0.9075], ["N", 0.792, 0.4412, 0.9108], ["Al", 0.8488, 0.3191, 0.8865], ["O", 0.6304, 0.8866, 0.7974], ["O", 0.1054, 0.1583, 0.8489], ["Mg", 0.9853, 0.6185, 0.9009], ["O", 0.1713, 0.7004, 0.7653], ["Mg", 0.4923, 0.3243, 0.6647], ["O", 0.88, 0.848, 0.8811], ["O", 0.3613, 0.6126, 0.8019], ["O", 0.0153, 0.5161, 0.6433], ["O", 0.8669, 0.5166, 0.7541], ["Mg", 0.3013, 0.7821, 0.7304], ["Al", 0.6358, 0.911, 0.7313], ["N", 0.9994, 0.0054, 0.6442], ["N", 0.9426, 0.6748, 0.8187], ["Mg", 0.1621, 0.5004, 0.9418], ["Mg", 0.8377, 0.3354, 0.9446], ["O", 0.3328, 0.6597, 0.9636], ["O", 0.9883, 0.0075, 0.9619], ["O", 0.6715, 0.3423, 0.9644], ["O", 0.1749, 0.8271, 0.9639], ["N", 0.4872, 0.496, 0.643], ["O", 0.1729, 0.6211, 0.9077], ["O", 0.1555, 0.9387, 0.8557], ["O", 0.8275, 0.1691, 0.6429], ["O", 0.5138, 0.6826, 0.9078], ["Mg", 0.7677, 0.5454, 0.7896], ["Al", 0.535, 0.5828, 0.7176], ["Mg", 0.5934, 0.3309, 0.8855], ["Mg", 0.076, 0.3061, 0.7888], ["N", 0.4865, 0.9348, 0.7489], ["Al", 0.4704, 0.5347, 0.8857], ["Al", 0.0641, 0.9979, 0.8291], ["O", 0.8819, 0.1768, 0.8048], ["O", 0.3244, 0.6591, 0.6429], ["Al", 0.6735, 0.1839, 0.6615], ["N", 0.6675, 0.3351, 0.6442], ["O", 0.0572, 0.4877, 0.8002], ["O", 0.1703, 0.3522, 0.6412]]}, "definitions": "The barrier for holes is the channel's valence edge less the insulator's, and that for electrons is the insulator's conduction edge less the channel's. By our own rule, the glass's valence edge passes over one filled level for every 20 anions, which in oxides usually puts it 0.2 to 0.7 eV under the highest, and with nitrogen can put it further. Its conduction edge passes over up to as many empty levels that are spread over fewer than ten atoms.", "run_times": ["r²SCAN and HSE06 on the channel's crystal (8 atoms): 8 s on 16 vCPUs (Intel Xeon).", "melt, quench and vibrations of the glass with PET-MAD, 6 runs (128 atoms): 2,380 to 2,779 s each on 4 vCPUs (AMD EPYC).", "r²SCAN relaxation of the glass in the DFT code, 6 runs (128 atoms): 133 to 356 s each on 16 vCPUs (AMD EPYC).", "levels of the glass in the DFT code, once with HSE06 and twice with dielectric-dependent PBE0, 6 runs (128 atoms): 205 to 365 s each on 16 vCPUs (AMD EPYC, Intel Xeon).", "melt and quench of the insulator on the channel with PET-MAD, 10 runs (303 atoms): 618 to 1,662 s each on 16 vCPUs (AMD EPYC, Intel Xeon).", "r²SCAN relaxation of the stack in the DFT code, 10 runs (399 atoms): 177 to 611 s each on 16 vCPUs (Intel Xeon)."]}